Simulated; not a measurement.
{"material": "amorphous Sr₀.₇Mg₀.₃O₁ on GaN", "family": "amorphous insulators on GaN and silicon carbide", "design": {"channel": "GaN", "host": "Sr", "guest": "Mg", "share": 0.3, "nitrogen": 0}, "what": "one cell of amorphous Sr₀.₇Mg₀.₃O₁", "formula": "Mg16Sr38O54", "method": "Quenched from the melt with the learned potential PET-MAD, which also gave the vibrations, and relaxed with its cell in r²SCAN (our DFT code). The gap with vibrations is from one snapshot, so its difference from the gap at rest is noisy. A gap is at Γ. It passes over one filled level for every 20 anions, and up to as many empty ones that are spread over fewer than ten atoms. Our DFT code is version 0.2.0, and VASP is version 6.6.1, in our patched build r10. PET-MAD gives forces in two ways, as the gradient of its energy and by a quicker direct prediction, which needn't agree with it. This cell was quenched with the gradient, and the glasses in the method's own check against measurements with the direct forces. The optical permittivity is from r²SCAN in VASP.", "check_against_measurements": {"summary": "Barriers for holes were compared with 18 photoemission values from three groups, mostly of simple oxides on GaN. A change of insulator within one group's values was 0.63 eV off, against 1.03 eV for predicting no change, but among the metal oxides alone it was hardly better than predicting no change. Barriers for electrons failed the same check (1.6 eV off, no better than no change), and oxynitrides, the interface's own dipole and the other properties are unchecked.", "properties": {"barrier for holes": {"bar": "missed, with an error in a change of 0.63 eV, where 0.5 was allowed and predicting no change gives 1.03", "least_change_taken_as_resolved": "0.65 eV"}}, "failed": {"barrier for electrons": "an error in a change of 1.63 eV, against a bar of 0.50 and 1.60 for predicting no change"}}, "known_limit": "Against 12 measured cases on GaN and SiC, ten of this method's conduction edges were within about 0.8 eV, as often high as low. MgO's was about 3 eV too low, and that of an oxide of Al and Ti 1.5 eV too high. So a change in the barrier for electrons between insulators was no better than predicting none.", "caveats": ["By our own rule, a cell is partly crystallised if its cations' strongest Bragg peak is over half a perfect crystal's. Glassy ones have 0.15 to 0.4 of it, and some lie between.", "The hybrid's gaps of these glasses can miss those of real films by about 2 eV either way. Silica's is 9.9 eV against a measured 8.9 (Afanas'ev and Stesmans, 2000), and MgO's barriers on GaN are 2.3 eV for holes and 0.1 for electrons, against a measured 1.2 and 2.8 (Supardan and colleagues, 2019)."], "quench_ps": 13.8, "partly_crystallised": false, "density_g_cm3": 4.078, "optical_permittivity_zz": 3.284, "gap_ev": {"r2scan": 2.6, "hse06": 3.543, "dielectric_dependent_pbe0": 4.73, "dielectric_dependent_pbe0_with_vibrations": 4.345}, "cations": {"Mg": {"anions_around": 4.125, "median_bond_angstrom": 1.994}, "Sr": {"anions_around": 5.395, "median_bond_angstrom": 2.521}}, "largest_force_left_ev_angstrom": 0.027, "structure_from_learned_potential": {"lattice_angstrom": [[12.36, 0.0, 0.0], [0.0, 12.36, 0.0], [0.0, 0.0, 12.36]], "sites_fractional": [["O", 0.4759, 0.1094, 0.4667], ["O", 0.2693, 0.3967, 0.3645], ["O", 0.0383, 0.2083, 0.8758], ["Sr", 0.2177, 0.4039, 0.553], ["O", 0.6413, 0.211, 0.3101], ["O", 0.6836, 0.8763, 0.4982], ["Sr", 0.6696, 0.0954, 0.4649], ["Sr", 0.9462, 0.4738, 0.5056], ["Sr", 0.0225, 0.9931, 0.2711], ["O", 0.1923, 0.8164, 0.6228], ["Sr", 0.4255, 0.1358, 0.6476], ["Sr", 0.5932, 0.8326, 0.0621], ["O", 0.0498, 0.3435, 0.629], ["Sr", 0.557, 0.5694, 0.9485], ["Sr", 0.9421, 0.2038, 0.5318], ["Sr", 0.92, 0.6473, 0.7387], ["Mg", 0.9701, 0.7156, 0.3957], ["Sr", 0.429, 0.9838, 0.3356], ["O", 0.1602, 0.1785, 0.1041], ["O", 0.7502, 0.242, 0.5551], ["Mg", 0.9511, 0.0958, 0.789], ["Mg", 0.4117, 0.7698, 0.9161], ["Sr", 0.2292, 0.2962, 0.985], ["Sr", 0.2116, 0.6536, 0.7672], ["O", 0.8703, 0.058, 0.4005], ["O", 0.2995, 0.8359, 0.8254], ["Mg", 0.0538, 0.0994, 0.0075], ["O", 0.6666, 0.1903, 0.0586], ["O", 0.9569, 0.6455, 0.0797], ["O", 0.1187, 0.5079, 0.8985], ["Mg", 0.5445, 0.7896, 0.4766], ["O", 0.8977, 0.4351, 0.0592], ["O", 0.3233, 0.2995, 0.6663], ["O", 0.7906, 0.4768, 0.3771], ["Sr", 0.9881, 0.3824, 0.8034], ["O", 0.4792, 0.7904, 0.3303], ["Mg", 0.3064, 0.979, 0.9045], ["O", 0.829, 0.7097, 0.3234], ["Sr", 0.1671, 0.9804, 0.5089], ["Mg", 0.0397, 0.5124, 0.0368], ["O", 0.6431, 0.9701, 0.1942], ["O", 0.9836, 0.3154, 0.3653], ["O", 0.3187, 0.1446, 0.8947], ["Sr", 0.6206, 0.9078, 0.7125], ["Sr", 0.6604, 0.5936, 0.2943], ["Mg", 0.7299, 0.4657, 0.7719], ["Mg", 0.3987, 0.7262, 0.2163], ["O", 0.5751, 0.629, 0.4936], ["Sr", 0.8971, 0.915, 0.5706], ["O", 0.4334, 0.9349, 0.9909], ["Sr", 0.6713, 0.4092, 0.5025], ["O", 0.0648, 0.5834, 0.3656], ["Sr", 0.9333, 0.4899, 0.2495], ["Sr", 0.184, 0.182, 0.7348], ["O", 0.2334, 0.0197, 0.3186], ["O", 0.5628, 0.0863, 0.7676], ["Sr", 0.0249, 0.8277, 0.0124], ["Sr", 0.7589, 0.6795, 0.5397], ["O", 0.7169, 0.6477, 0.1097], ["O", 0.4661, 0.8275, 0.6085], ["Sr", 0.7688, 0.8986, 0.3211], ["Sr", 0.4098, 0.5488, 0.4062], ["Sr", 0.5068, 0.1136, 0.9488], ["Mg", 0.8574, 0.8975, 0.8274], ["Sr", 0.5433, 0.3376, 0.1367], ["O", 0.903, 0.8774, 0.1641], ["O", 0.4145, 0.4031, 0.0054], ["O", 0.1657, 0.9689, 0.9859], ["O", 0.747, 0.8628, 0.9371], ["Sr", 0.1212, 0.9199, 0.7767], ["O", 0.7823, 0.7849, 0.7166], ["Mg", 0.8514, 0.7284, 0.1656], ["Sr", 0.4822, 0.639, 0.6806], ["O", 0.1391, 0.454, 0.1483], ["O", 0.8026, 0.3336, 0.8271], ["Sr", 0.2989, 0.5551, 0.0479], ["O", 0.035, 0.859, 0.4175], ["O", 0.3698, 0.6052, 0.8611], ["O", 0.9919, 0.795, 0.826], ["Sr", 0.4415, 0.2618, 0.3538], ["Sr", 0.8348, 0.2215, 0.2829], ["O", 0.5591, 0.7421, 0.8521], ["O", 0.4379, 0.7001, 0.0683], ["Mg", 0.3317, 0.8724, 0.6725], ["O", 0.2957, 0.628, 0.267], ["Sr", 0.1838, 0.7026, 0.4778], ["O", 0.5723, 0.4722, 0.7657], ["O", 0.9469, 0.004, 0.9174], ["O", 0.9574, 0.6762, 0.5501], ["O", 0.2775, 0.0214, 0.6704], ["O", 0.2971, 0.5781, 0.5934], ["Sr", 0.2879, 0.0462, 0.1274], ["Mg", 0.1877, 0.5188, 0.2857], ["Sr", 0.7151, 0.1929, 0.7353], ["Mg", 0.6036, 0.1191, 0.1892], ["O", 0.7993, 0.5075, 0.6367], ["Mg", 0.8242, 0.5705, 0.0184], ["O", 0.531, 0.4395, 0.3073], ["Sr", 0.8019, 0.0081, 0.0565], ["O", 0.8201, 0.026, 0.7262], ["O", 0.0361, 0.0619, 0.6512], ["Sr", 0.1403, 0.2789, 0.2626], ["Sr", 0.4023, 0.4079, 0.8041], ["Mg", 0.7154, 0.7339, 0.8532], ["O", 0.7673, 0.5859, 0.8744], ["Sr", 0.8431, 0.2658, 0.0019], ["O", 0.9332, 0.1343, 0.1311], ["O", 0.4474, 0.1582, 0.1822]]}, "structure_after_r2scan": {"lattice_angstrom": [[12.56, 0.447, 0.281], [0.447, 12.288, -0.277], [0.281, -0.277, 12.118]], "sites_fractional": [["O", 0.4733, 0.1052, 0.4735], ["O", 0.2805, 0.3939, 0.3651], ["O", 0.0316, 0.209, 0.8828], ["Sr", 0.2181, 0.4105, 0.5593], ["O", 0.6386, 0.2007, 0.3271], ["O", 0.6746, 0.8783, 0.5034], ["Sr", 0.6649, 0.0938, 0.4858], ["Sr", 0.9522, 0.4633, 0.4896], ["Sr", 0.0085, 0.9925, 0.2772], ["O", 0.1964, 0.8105, 0.6157], ["Sr", 0.4137, 0.1213, 0.6587], ["Sr", 0.5895, 0.8297, 0.0652], ["O", 0.0512, 0.3474, 0.6346], ["Sr", 0.5613, 0.5664, 0.9428], ["Sr", 0.935, 0.2057, 0.5532], ["Sr", 0.9301, 0.6471, 0.7283], ["Mg", 0.971, 0.7001, 0.3764], ["Sr", 0.4341, 0.9915, 0.328], ["O", 0.1458, 0.1933, 0.1241], ["O", 0.7429, 0.2501, 0.557], ["Mg", 0.9389, 0.1058, 0.7958], ["Mg", 0.4129, 0.7744, 0.917], ["Sr", 0.221, 0.3051, 0.9984], ["Sr", 0.2196, 0.6586, 0.7644], ["O", 0.8622, 0.0446, 0.414], ["O", 0.2967, 0.8352, 0.8255], ["Mg", 0.0436, 0.114, 0.0193], ["O", 0.648, 0.197, 0.0597], ["O", 0.9569, 0.6605, 0.057], ["O", 0.1348, 0.5159, 0.8844], ["Mg", 0.5448, 0.7914, 0.4765], ["O", 0.9238, 0.4389, 0.0329], ["O", 0.3194, 0.2957, 0.6633], ["O", 0.8122, 0.4352, 0.3454], ["Sr", 0.9863, 0.3897, 0.8217], ["O", 0.4714, 0.7919, 0.3352], ["Mg", 0.2981, 0.981, 0.9021], ["O", 0.8261, 0.7102, 0.3243], ["Sr", 0.1666, 0.9728, 0.5065], ["Mg", 0.0523, 0.5316, 0.0257], ["O", 0.6257, 0.9727, 0.1973], ["O", 0.0051, 0.2754, 0.3802], ["O", 0.3116, 0.142, 0.8987], ["Sr", 0.6186, 0.907, 0.7159], ["Sr", 0.684, 0.575, 0.2848], ["Mg", 0.7418, 0.4634, 0.7573], ["Mg", 0.3942, 0.7244, 0.2229], ["O", 0.59, 0.6293, 0.487], ["Sr", 0.9004, 0.9154, 0.5682], ["O", 0.4222, 0.9353, 0.9921], ["Sr", 0.6761, 0.4204, 0.4973], ["O", 0.0627, 0.5572, 0.3492], ["Sr", 0.9826, 0.4111, 0.2249], ["Sr", 0.1733, 0.1892, 0.7341], ["O", 0.2294, 0.0326, 0.324], ["O", 0.5588, 0.0913, 0.7692], ["Sr", 0.0182, 0.8376, 0.0066], ["Sr", 0.765, 0.6891, 0.535], ["O", 0.7216, 0.6538, 0.1049], ["O", 0.4706, 0.8254, 0.6191], ["Sr", 0.7546, 0.9014, 0.3223], ["Sr", 0.4173, 0.5643, 0.413], ["Sr", 0.4956, 0.1116, 0.9544], ["Mg", 0.8521, 0.9043, 0.8246], ["Sr", 0.5098, 0.3422, 0.1406], ["O", 0.892, 0.8828, 0.1677], ["O", 0.4079, 0.4048, 0.9942], ["O", 0.1561, 0.9773, 0.9927], ["O", 0.74, 0.8711, 0.9368], ["Sr", 0.1151, 0.9271, 0.7786], ["O", 0.7874, 0.7885, 0.7146], ["Mg", 0.8515, 0.73, 0.1632], ["Sr", 0.4959, 0.6386, 0.6827], ["O", 0.1553, 0.4669, 0.1277], ["O", 0.8101, 0.3283, 0.8209], ["Sr", 0.298, 0.5688, 0.0346], ["O", 0.0433, 0.8433, 0.403], ["O", 0.3813, 0.6106, 0.8559], ["O", 0.993, 0.7994, 0.8143], ["Sr", 0.4554, 0.2719, 0.3828], ["Sr", 0.825, 0.2269, 0.3122], ["O", 0.5664, 0.7387, 0.8544], ["O", 0.4365, 0.7013, 0.0697], ["Mg", 0.3277, 0.866, 0.6693], ["O", 0.2923, 0.6309, 0.2771], ["Sr", 0.1672, 0.694, 0.4691], ["O", 0.585, 0.4591, 0.7549], ["O", 0.9371, 0.0096, 0.9197], ["O", 0.9648, 0.6722, 0.5374], ["O", 0.2665, 0.0168, 0.6713], ["O", 0.3162, 0.5685, 0.599], ["Sr", 0.279, 0.0472, 0.1259], ["Mg", 0.2018, 0.5078, 0.2762], ["Sr", 0.697, 0.2074, 0.7417], ["Mg", 0.5949, 0.1274, 0.1966], ["O", 0.8013, 0.5114, 0.6182], ["Mg", 0.8353, 0.5748, 0.0086], ["O", 0.541, 0.4435, 0.311], ["Sr", 0.7909, 0.0165, 0.0618], ["O", 0.8163, 0.0369, 0.7266], ["O", 0.0323, 0.0633, 0.6535], ["Sr", 0.1818, 0.2301, 0.3111], ["Sr", 0.4037, 0.4133, 0.7907], ["Mg", 0.7214, 0.735, 0.8524], ["O", 0.7801, 0.5827, 0.8628], ["Sr", 0.8263, 0.2773, 0.0087], ["O", 0.9125, 0.1514, 0.1338], ["O", 0.4356, 0.1669, 0.1998]]}, "run_times": ["r²SCAN and HSE06 on the channel's crystal in our DFT code (4 atoms): 11 s on 16 vCPUs (Intel Xeon).", "melt and quench of the insulator on the channel with PET-MAD, 10 runs (291 atoms): 641 to 1,839 s each on 16 vCPUs (AMD EPYC, Intel Xeon).", "r²SCAN relaxation of the stack in our DFT code, 10 runs (381 atoms): 611 to 1,734 s each on 16 vCPUs (AMD EPYC, Intel Xeon).", "melt, quench and vibrations of the glass with PET-MAD, on its energy's gradient, 6 runs (108 atoms): 2,954 to 4,296 s each on 4 vCPUs (AMD EPYC).", "r²SCAN relaxation of the glass in our DFT code, 6 runs (108 atoms): 117 to 418 s each on 16 vCPUs (AMD EPYC, Intel Xeon).", "levels of the glass in our DFT code, once with HSE06 and twice with dielectric-dependent PBE0, 6 runs (108 atoms): 288 to 993 s each on 16 vCPUs (AMD EPYC, Intel Xeon)."]}